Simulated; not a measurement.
{"formula": "Ti2CrPt2CuAl2", "space_group": "P-4m2", "property": "electric field gradients and quadrupole couplings", "method": {"name": "r²SCAN", "program": "dft", "known_error": "These runs use the DFT code's usual PAW data, as the ground state did."}, "notes": ["The gradients are for atoms at rest. Vzz is the tensor's principal value of largest size. A coupling is the size of eQVzz/h, for the isotope's tabulated quadrupole moment Q (Stone, IAEA, INDC(NDS)-0833, 2021). A site's number counts its element's sites in the structure's order.", "Spin–orbit coupling is left out, which can move the gradients at and beside Pt. In our tests it moved some heavy elements' by next to nothing, and Bi's in Bi₂Se₃ by over half.", "The gradients are those of the magnetic state, whose order, uneven filling of the orbitals or slight distortion can give a site a gradient or an asymmetry that the structure's symmetry forbids. Where it makes a site's atoms differ, the largest is given. An NQR line leaves out the hyperfine field of that order, which would split it.", "The remaining notes are on the crystal's structure and ground state.", "r²SCAN puts the magnetic metals Cr, Fe and Co too low in energy beside many of their compounds, so one that has been made can seem unstable, most of all where that element is among its competing phases."], "caution": "Some of these results are doubtful; see the notes after them.", "structure": {"cell": {"a": 4.284, "c": 6.147}, "sites": [["Ti", "2g", 0, 0.5, 0.2437], ["Cr", "1a", 0, 0, 0], ["Pt", "1b", 0.5, 0.5, 0], ["Pt", "1d", 0, 0, 0.5], ["Cu", "1c", 0.5, 0.5, 0.5], ["Al", "2g", 0, 0.5, 0.75]], "relaxed_in": "r²SCAN", "starting_structure": "a calculated one from the Open Quantum Materials Database"}, "values": {"sites": {"Ti": {"Vzz_1e21_V_per_m2": -1.7, "asymmetry": 0.89, "isotope": "49Ti", "quadrupole_coupling_size_MHz": 10.2, "highest_NQR_line_MHz": 2.0}, "Cr": {"Vzz_1e21_V_per_m2": -1.37, "asymmetry": 0.0, "isotope": "53Cr", "quadrupole_coupling_size_MHz": 4.96, "highest_NQR_line_MHz": 2.48}, "Pt1": {"Vzz_1e21_V_per_m2": 7.06, "asymmetry": 0.0, "Vzz_axis": "along c"}, "Pt2": {"Vzz_1e21_V_per_m2": -9.57, "asymmetry": 0.0, "Vzz_axis": "along c"}, "Cu": {"Vzz_1e21_V_per_m2": null}, "Al": {"Vzz_1e21_V_per_m2": -0.95, "asymmetry": 0.65, "isotope": "27Al", "quadrupole_coupling_size_MHz": 3.35, "highest_NQR_line_MHz": 0.94}}}, "ground_state": {"method": "r²SCAN", "program": "dft", "energy_above_hull_meV_per_atom": 52, "magnetic_order": "antiferromagnetic"}, "notes_on_the_results": {"notes": ["In 10²¹ V/m², Vzz comes out as −0.01 (asymmetry 0.00) at Cu. That isn't given as a value, since it changes much with the k-points.", "By Löwdin's projections in the DFT code, Pt1's d orbitals hold 8.87 electrons, and dxy + dx²−y² − (dxz + dyz)/2 − dz² is −0.09, with z along the axis of Vzz; Pt2's d orbitals hold 8.95 electrons, and dxy + dx²−y² − (dxz + dyz)/2 − dz² is +0.07, with z along the axis of Vzz. These counts move charge from anions to cations, so they compare only between sites with like neighbours, and to about 0.03 electron. A positive imbalance makes Vzz more positive, but uneven p orbitals, which aren't counted, often outweigh it.", "The gradient at Pt1 and Pt2 is what is left of large parts that cancel.", "At Ti, Cr and Al, a coarser mesh of k-points may change the gradient by up to a quarter, or by 0.04 × 10²¹ V/m² where it is small.", "We haven't compared a gradient at Pt1 and Pt2 with measurement, so the known error doesn't cover it.", "Where the asymmetry is near 1, Vzz's sign and axis say little.", "The remaining notes are on the crystal's structure and ground state.", "Only some starts reach its moments, and DFT often gives such a metal moments that the real one lacks, so this one's may not be real."]}, "run_times": {"this_property": ["r²SCAN single point with electric field gradients (16 atoms, 864 k-points, spin-polarised): 3.5 min on 16 vCPUs (Intel Xeon).", "r²SCAN single point with electric field gradients on a coarser k-mesh as a check (16 atoms, 384 k-points, spin-polarised): 6.3 min on 4 vCPUs (Intel Xeon).", "r²SCAN single point (16 atoms, 384 k-points, spin-polarised): 42 s on 16 vCPUs (AMD EPYC).", "Together these used 93 vCPU-minutes."]}}